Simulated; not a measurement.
{"case": "C in place of Si at the interface of C49-TiSi₂(010) on Si(001)", "method": "The results below are calculated by density functional theory, and not measured. Each follows the name of its functional. The learned potential PET-MAD relaxed 259 starting structures. From its lowest and undistorted sites, r²SCAN in our DFT code (PAW, 500 eV, Gaussian smearing of 0.1 eV) relaxed 19 to 0.02 eV/Å on a shifted 3×3 k-mesh, and gave the listed sites' values on 6×6. The slab has a dipole correction. Its two ends are held, at the distance that PET-MAD's relaxation or else the clean cell gave, unless r²SCAN's stress across it was over 0.3 GPa and so reset that. HSE06, also in our DFT code, ran on the whole cell at r²SCAN's structures. Its value is its difference from r²SCAN on 4×4, added to r²SCAN's. Taking that on 3×3 instead moves the energies and shifts that are given by up to 0.01 eV. For 5 of HSE06's sites our DFT code warned that a state with a gap or unpaired electrons might lie lower, which wasn't pursued. Band edges are the bulk crystal's in the same functional, placed in the cell by the potential at its atoms. For the lower density, only each region's lowest site, and any undistorted rival of a distorted one, were relaxed again by r²SCAN in a wider cell, with spin where they had it and values on 3×3. The meshes leave a change of under about 0.03 eV between the densities unresolved. A site has spin only where a moment is given. Nothing has spin–orbit coupling.", "check_against_measurements": "This method failed its check against measurements: r²SCAN missed 14 segregation and partition energies at silicides and germanides by 0.46 eV (root mean square), against 0.28 eV for guessing zero, though nearly all of those rest on one study each and about half weren't at equilibrium. Its shifts at the lowest site missed 22 measured changes in the effective barrier, mostly at unknown densities of dopant, by 0.26 eV, against 0.29 eV for guessing no change, and had the right sign for only 11 of the 15 that were 0.1 eV or more. No measurement tested the segregation energy from the semiconductor's interior, which site is lowest, the barriers themselves, or any value in HSE06 or at the lower density.", "numerical_checks": "In 24 cases at contacts, r²SCAN single points in VASP came within 0.08 eV of our DFT code's for one segregation energy each and any shift, and a finer k-mesh moved those by up to 0.04 eV. A longer search found no lower site for that energy but for a form of Se in Si that only a dense sheet can take. A slab thinner by a fifth moved four dopants' energies at one contact by up to 0.07 eV from the semiconductor's interior and 0.13 eV from the metal's.", "limits": "This is one ordered interface at 0 K, with one dopant atom in each cell. It has no steps, dislocations, vacancies, clusters or second phases, which can dominate a real sample, and nothing tests whether so much of the dopant would dissolve.", "interface": "Calculated figures here are r²SCAN's, unless another method is named. C49-TiSi₂ (space group Cmcm, with a = 3.53, b = 13.52 and c = 3.57 Å before straining) is laid with its (010) face on Si(001), and its [0 0 1] direction along the semiconductor's [1 3 0]. The semiconductor has r²SCAN's own lattice, and the contact is strained to fit it, by −3.4% along that direction and −2.4% across it. That leaves it under a mean compression of 8.3 GPa, which a relaxed film lacks. That stress raises a dopant's energy inside the contact by about 0.26 eV for each 5 Å³ that it adds, and does the opposite for one that shrinks the crystal. This orientation was picked because it fits a small cell, and needn't be the one in which a real film grows. The Si ends in a plane of 4 Si, with 1 bond between those atoms. The next plane has 5 Si, and the one over it 5 Ti. The bonds from the semiconductor to the contact, up to 1.2 times the sum of the covalent radii, are 6 Si–Si of 2.36 to 2.56 Å and 4 Si–Ti of 2.67 to 2.79 Å. The slab has 29 Å of the semiconductor under 17 Å of the contact. The contact's far face is held on the strained crystal's sites, and is bare. Hydrogen closes every bond of the semiconductor's far face. The learned potential PET-MAD searched over where each crystal ends and how the two lie, with single atoms of Ti and Si added or removed, and r²SCAN relaxed 10 of its lowest structures. The lowest of those was taken. Short anneals with that potential then found no lower arrangement of the same atoms, and in r²SCAN another is only 0.10 eV higher. The search may have missed a lower structure, and kept only abrupt ones, so any mixing or further reaction of the two crystals is left out. The structure wasn't compared with a measured one.", "definitions": "The segregation energy is that of the cell with C on the lowest site found at the interface, less that with it on the lowest found in one side's interior, both in place of Si. It is negative where the dopant prefers the interface, which reaches from about 3.9 Å under the boundary to 4.7 Å over it. The boundary is the height at which Si, below, meets C49-TiSi₂. The energies in sites count from that lowest site at the interface. Every cell is neutral and has one dopant, so in an interior too the dopants form a sheet. Its carriers can pass to the other side, 1 to 2 nm away, so that reference isn't a bulk crystal's at a set Fermi level. The shift is the doped cell's barrier for electrons less the clean cell's, from the electrostatic potential at the deep atoms of each side, so that it includes any band bending in the first 1 to 2 nm. The barrier for holes changes by as much the other way. A barrier lies between the Fermi level and a band edge of bulk Si, and is negative where the Fermi level is in that band. C was also tried in place of Ti or as an interstitial, with DFT only where the potential put that near the lowest. Sites that replace different atoms are compared at the chemical potentials that the crystals Si and TiSi₂ set.", "warnings": ["Some of these results are doubtful; see the notes after them."], "dopant_density_in_1e14_per_cm2": 1.69, "segregation_energy_eV": {"from the interior of Si": {"r2SCAN": -0.77, "HSE06": -0.6}, "from the interior of C49-TiSi₂": {"r2SCAN": -0.68, "HSE06": -0.71}}, "electron_barrier_shift_eV": {"r2SCAN": 0.01, "HSE06": 0.05}, "lowest_site_at_the_interface": {"relaxed_in": "r2SCAN", "place": "the first atomic layer of C49-TiSi₂", "sort": "in place of Si", "height_over_the_boundary_A": 1.0, "neighbours": "1 Si at 1.86 Å and 4 Ti at 2.22 to 2.37 Å", "replaces_atom": 82}, "partition_energy_eV": {"inside C49-TiSi₂ less inside Si": {"r2SCAN": -0.1, "HSE06": 0.11}}, "barriers_eV": {"r2SCAN": {"clean": {"for electrons": 0.4, "for holes": 0.38}, "doped": {"for electrons": 0.41, "for holes": 0.37}}, "HSE06": {"clean": {"for electrons": 0.53, "for holes": 0.62}, "doped": {"for electrons": 0.58, "for holes": 0.57}}}, "at_a_lower_density_in_r2SCAN": {"dopant_density_in_1e14_per_cm2": 0.84, "segregation_energy_eV": {"from the interior of Si": -0.55, "from the interior of C49-TiSi₂": -0.59}, "electron_barrier_shift_eV": 0.02, "neighbours_at_the_interface": "1 Si at 1.87 Å and 4 Ti at 2.19 to 2.41 Å"}, "over_all_sorts_of_site_in_r2SCAN": {"lowest_sort": {"at the interface": "as an interstitial", "inside Si": "in place of Si", "inside C49-TiSi₂": "in place of Si"}, "segregation_energy_eV": {"from the interior of Si": -1.34, "from the interior of C49-TiSi₂": -1.24}, "electron_barrier_shift_eV": 0.04}, "sites": [{"relaxed_in": "r2SCAN", "place": "the interior of Si", "sort": "in place of Si", "height_over_the_boundary_A": -15.8, "neighbours": "4 Si at 2.03 Å", "replaces_atom": 43, "counts_as_the_interface": false, "energy_eV": {"r2SCAN": 0.77, "HSE06": 0.6}}, {"relaxed_in": "r2SCAN", "place": "the sixth atomic layer of Si", "sort": "in place of Si", "height_over_the_boundary_A": -7.7, "neighbours": "4 Si at 2.02 to 2.03 Å", "replaces_atom": 58, "counts_as_the_interface": false, "energy_eV": {"r2SCAN": 0.76}}, {"relaxed_in": "r2SCAN", "place": "the third atomic layer of Si", "sort": "in place of Si", "height_over_the_boundary_A": -3.7, "neighbours": "4 Si at 1.98 to 2.02 Å", "replaces_atom": 79, "counts_as_the_interface": true, "energy_eV": {"r2SCAN": 0.45, "HSE06": 0.27}, "electron_barrier_shift_eV": {"r2SCAN": 0.01, "HSE06": 0.01}}, {"relaxed_in": "r2SCAN", "place": "the second atomic layer of Si", "sort": "in place of Si", "height_over_the_boundary_A": -2.4, "neighbours": "4 Si at 1.93 to 1.99 Å", "replaces_atom": 80, "largest_move_of_another_atom_A": 0.8, "counts_as_the_interface": true, "energy_eV": {"r2SCAN": 0.26}, "electron_barrier_shift_eV": {"r2SCAN": 0.02}}, {"relaxed_in": "r2SCAN", "place": "the first atomic layer of Si", "sort": "in place of Si", "height_over_the_boundary_A": -1.0, "neighbours": "3 Si at 1.85 to 1.88 Å and 1 Ti at 2.72 Å", "replaces_atom": 81, "largest_move_of_another_atom_A": 0.6, "counts_as_the_interface": true, "energy_eV": {"r2SCAN": 0.44}, "electron_barrier_shift_eV": {"r2SCAN": 0.17}}, {"relaxed_in": "r2SCAN", "place": "the first atomic layer of Si", "sort": "in place of Si", "height_over_the_boundary_A": -0.9, "neighbours": "4 Si at 1.90 to 2.16 Å and 1 Ti at 2.68 Å", "replaces_atom": 81, "counts_as_the_interface": true, "energy_eV": {"r2SCAN": 0.4}, "electron_barrier_shift_eV": {"r2SCAN": 0.1}}, {"relaxed_in": "r2SCAN", "place": "the interface", "sort": "as an interstitial", "height_over_the_boundary_A": 0.4, "neighbours": "3 Si at 1.86 to 1.87 Å and 2 Ti at 2.19 to 2.24 Å", "counts_as_the_interface": true, "energy_eV": {"r2SCAN": -0.57, "HSE06": -0.68}, "electron_barrier_shift_eV": {"r2SCAN": 0.04, "HSE06": 0.04}}, {"relaxed_in": "r2SCAN", "place": "the first atomic layer of C49-TiSi₂", "sort": "in place of Si", "height_over_the_boundary_A": 1.0, "neighbours": "1 Si at 1.86 Å and 4 Ti at 2.22 to 2.37 Å", "replaces_atom": 82, "counts_as_the_interface": true, "energy_eV": {"r2SCAN": 0.0, "HSE06": 0.0}, "electron_barrier_shift_eV": {"r2SCAN": 0.01, "HSE06": 0.05}}, {"relaxed_in": "r2SCAN", "place": "the interior of C49-TiSi₂", "sort": "in place of Si", "height_over_the_boundary_A": 7.5, "neighbours": "2 Si at 1.98 Å and 6 Ti at 2.50 to 2.53 Å", "replaces_atom": 134, "counts_as_the_interface": false, "energy_eV": {"r2SCAN": 0.68, "HSE06": 0.71}}], "change_in_an_electrons_potential_energy": {"about": "In r²SCAN, with the dopant on that lowest site: the median over the other atoms in slices of 4 Å, against the deep atoms of Si.", "height_over_the_boundary_A": [-29, -26, -23, -19, -14, -10, -6, -2, 3, 7, 10, 14, 17], "eV": [0.0, 0.0, 0.0, 0.0, 0.0, 0.0, 0.0, 0.01, -0.09, -0.02, -0.02, -0.01, -0.01]}, "structures": {"about": "Cartesian positions in Å, both relaxed in r²SCAN. The doped one has the lowest site at the interface, and began from PET-MAD's relaxed structure. Atoms count from 1.", "cell": [[7.6993, 0.0, 0.0], [0.0, 7.6993, 0.0], [0.0, 0.0, 61.1547]], "boundary_z": 37.22, "held_atoms": [1, 2, 9, 10, 17, 18, 25, 26, 33, 34, 35, 36, 37, 38, 39, 40, 141, 143, 144, 149, 151, 152, 157, 159, 160, 165, 167, 168, 173, 175, 176], "clean": ["Si 3.557 3.854 7.873", "Si 3.905 5.779 9.159", "Si 5.825 1.930 10.520", "Si 5.788 3.855 11.880", "Si 0.014 0.005 13.240", "Si 0.016 1.930 14.601", "Si 1.941 5.780 15.962", "Si 1.941 0.005 17.323", "Si 3.558 0.004 7.873", "Si 3.905 1.929 9.159", "Si 5.825 5.779 10.520", "Si 5.788 0.005 11.880", "Si 0.014 3.855 13.240", "Si 0.016 5.780 14.601", "Si 1.941 1.930 15.962", "Si 1.941 3.856 17.323", "Si 7.406 3.855 7.877", "Si 0.056 5.780 9.162", "Si 1.976 1.930 10.520", "Si 1.939 3.855 11.880", "Si 3.864 0.005 13.241", "Si 3.866 1.930 14.602", "Si 5.791 5.780 15.963", "Si 5.791 0.006 17.325", "Si 7.405 0.005 7.877", "Si 0.055 1.930 9.162", "Si 1.977 5.780 10.520", "Si 1.939 0.005 11.880", "Si 3.864 3.855 13.241", "Si 3.866 5.780 14.602", "Si 5.791 1.930 15.963", "Si 5.791 3.855 17.325", "H 2.084 3.853 7.670", "H 4.124 3.854 6.500", "H 2.085 0.004 7.669", "H 4.125 0.004 6.500", "H 0.270 3.855 6.503", "H 5.932 3.857 7.678", "H 5.931 0.006 7.679", "H 0.269 0.005 6.503", "Si 3.865 3.856 18.685", "Si 3.865 5.781 20.047", "Si 5.790 1.931 21.404", "Si 5.790 3.855 22.765", "Si 0.012 0.007 24.131", "Si 0.013 1.932 25.493", "Si 1.941 5.781 26.832", "Si 1.935 7.697 28.195", "Si 3.852 3.857 29.578", "Si 3.865 0.006 18.685", "Si 3.864 1.931 20.046", "Si 5.791 5.781 21.406", "Si 5.791 0.008 22.765", "Si 0.011 3.855 24.130", "Si 0.007 5.780 25.491", "Si 1.941 1.932 26.847", "Si 1.947 3.865 28.195", "Si 3.840 0.003 29.572", "Si 0.017 3.856 18.685", "Si 0.017 5.780 20.047", "Si 1.941 1.931 21.411", "Si 1.941 3.857 22.774", "Si 3.871 0.007 24.130", "Si 3.869 1.931 25.493", "Si 5.791 5.781 26.871", "Si 5.788 0.012 28.233", "Si 0.042 3.861 29.572", "Si 0.017 0.006 18.685", "Si 0.018 1.931 20.046", "Si 1.941 5.781 21.410", "Si 1.941 0.006 22.774", "Si 3.869 3.856 24.131", "Si 3.875 5.782 25.491", "Si 5.791 1.931 26.862", "Si 5.794 3.851 28.233", "Si 0.031 0.006 29.578", "Si 3.858 5.783 30.941", "Si 5.791 1.932 32.186", "Si 5.746 3.801 33.576", "Si 7.690 7.697 35.047", "Si 0.005 1.911 36.420", "Si 3.450 6.584 38.231", "Si 3.818 1.926 30.931", "Si 5.791 5.782 32.290", "Si 5.836 0.063 33.577", "Si 7.598 3.819 35.003", "Si 7.041 5.776 36.259", "Si 1.941 1.935 37.767", "Si 0.025 5.780 30.941", "Si 1.941 1.932 32.390", "Si 1.907 3.900 33.739", "Si 3.984 0.047 35.004", "Si 3.878 1.955 36.421", "Si 6.501 0.504 38.177", "Si 0.065 1.937 30.931", "Si 1.941 5.782 32.319", "Si 1.975 7.664 33.739", "Si 3.892 3.867 35.048", "Si 4.540 5.789 36.260", "Si 5.080 3.367 38.178", "Ti 1.166 7.320 38.961", "Ti 6.557 0.385 42.940", "Si 1.170 7.319 43.556", "Si 7.329 6.559 40.881", "Si 0.401 1.165 40.927", "Ti 4.208 1.212 38.957", "Ti 1.941 1.936 42.971", "Si 4.256 1.167 43.559", "Si 2.696 0.401 40.921", "Si 3.481 2.706 40.927", "Ti 2.716 4.250 38.961", "Ti 0.389 5.016 42.934", "Si 2.711 4.252 43.556", "Si 1.185 3.470 40.921", "Si 1.941 5.785 40.912", "Ti 7.373 2.658 38.957", "Ti 5.024 3.486 42.940", "Si 7.325 2.704 43.559", "Si 5.790 1.936 40.916", "Si 6.557 4.242 40.883", "Ti 5.791 5.785 38.748", "Ti 3.493 6.555 42.934", "Si 5.790 5.785 43.573", "Si 4.252 5.012 40.881", "Si 5.024 7.328 40.883", "Si 0.433 4.986 38.231", "Ti 2.710 0.396 45.803", "Si 0.400 1.162 45.160", "Ti 5.790 1.936 45.805", "Si 3.481 2.709 45.160", "Ti 4.252 5.016 45.806", "Si 1.941 5.785 45.165", "Ti 1.171 3.476 45.803", "Si 6.561 4.243 45.169", "Ti 7.329 6.555 45.806", "Si 5.020 7.327 45.169", "Ti 0.401 1.166 49.816", "Si 2.710 0.396 50.507", "Si 1.171 7.326 47.814", "Si 1.941 1.936 47.817", "Ti 4.250 1.166 52.649", "Si 1.941 1.936 52.151", "Si 2.711 0.397 54.654", "Si 3.480 2.706 54.655", "Ti 3.481 2.706 49.816", "Si 5.790 1.936 50.507", "Si 4.251 1.166 47.815", "Si 5.020 3.476 47.819", "Ti 7.330 2.706 52.649", "Si 5.020 3.476 52.151", "Si 5.790 1.936 54.654", "Si 6.560 4.246 54.655", "Ti 1.941 5.786 49.816", "Si 4.250 5.016 50.507", "Si 2.710 4.246 47.814", "Si 3.480 6.557 47.819", "Ti 5.790 5.786 52.649", "Si 3.481 6.556 52.150", "Si 4.250 5.016 54.654", "Si 5.020 7.326 54.655", "Ti 6.560 4.246 49.818", "Si 1.171 3.476 50.507", "Si 7.330 2.706 47.815", "Si 0.401 5.015 47.819", "Ti 2.710 4.246 52.649", "Si 0.401 5.016 52.150", "Si 1.171 3.476 54.654", "Si 1.941 5.786 54.655", "Ti 5.021 7.326 49.818", "Si 7.330 6.556 50.507", "Si 5.790 5.786 47.816", "Si 6.561 0.396 47.819", "Ti 1.171 7.326 52.649", "Si 6.560 0.396 52.151", "Si 7.330 6.556 54.654", "Si 0.401 1.166 54.655"], "doped": ["Si 3.557 3.854 8.001", "Si 3.905 5.779 9.287", "Si 5.821 1.953 10.648", "Si 5.770 3.884 12.007", "Si -0.008 0.053 13.368", "Si -0.017 1.984 14.729", "Si 1.904 5.852 16.090", "Si 1.892 0.084 17.451", "Si 3.558 0.004 8.001", "Si 3.905 1.929 9.287", "Si 5.821 5.803 10.648", "Si 5.770 0.034 12.007", "Si -0.008 3.902 13.367", "Si -0.017 5.833 14.729", "Si 1.904 2.002 16.090", "Si 1.892 3.933 17.451", "Si 7.406 3.855 8.006", "Si 0.056 5.780 9.290", "Si 1.973 1.953 10.648", "Si 1.921 3.884 12.007", "Si 3.842 0.053 13.368", "Si 3.833 1.984 14.729", "Si 5.753 5.852 16.091", "Si 5.742 0.084 17.452", "Si 7.405 0.005 8.006", "Si 0.055 1.930 9.290", "Si 1.973 5.803 10.648", "Si 1.921 0.034 12.008", "Si 3.842 3.902 13.368", "Si 3.833 5.833 14.729", "Si 5.754 2.002 16.090", "Si 5.742 3.933 17.452", "H 2.084 3.853 7.798", "H 4.124 3.854 6.628", "H 2.085 0.004 7.797", "H 4.125 0.004 6.629", "H 0.270 3.855 6.632", "H 5.932 3.857 7.806", "H 5.931 0.006 7.807", "H 0.269 0.005 6.631", "Si 3.812 3.952 18.813", "Si 3.800 5.883 20.174", "Si 5.722 2.052 21.533", "Si 5.710 3.983 22.894", "Si -0.071 0.150 24.259", "Si -0.082 2.083 25.618", "Si 1.841 5.951 26.969", "Si 1.824 7.880 28.329", "Si 3.738 4.041 29.710", "Si 3.812 0.103 18.813", "Si 3.800 2.033 20.175", "Si 5.722 5.901 21.533", "Si 5.711 0.133 22.893", "Si -0.072 4.002 24.258", "Si -0.088 5.931 25.623", "Si 1.843 2.100 26.971", "Si 1.837 4.033 28.325", "Si 3.732 0.202 29.701", "Si -0.036 3.952 18.813", "Si -0.048 5.883 20.174", "Si 1.872 2.051 21.539", "Si 1.860 3.984 22.899", "Si 3.787 0.151 24.258", "Si 3.774 2.083 25.617", "Si 5.689 5.949 26.999", "Si 5.675 0.191 28.353", "Si -0.075 4.050 29.699", "Si -0.036 0.103 18.813", "Si -0.047 2.033 20.175", "Si 1.873 5.902 21.536", "Si 1.861 0.131 22.901", "Si 3.784 4.003 24.258", "Si 3.776 5.933 25.621", "Si 5.691 2.103 26.983", "Si 5.681 4.023 28.360", "Si -0.092 0.210 29.703", "Si 3.737 5.981 31.055", "Si 5.655 2.157 32.360", "Si 5.601 4.061 33.734", "Si 7.535 7.882 35.185", "Si -0.079 2.138 36.484", "C 3.523 6.433 38.274", "Si 3.694 2.121 31.079", "Si 5.669 5.994 32.395", "Si 5.699 0.252 33.705", "Si 7.481 4.072 35.133", "Si 6.881 5.990 36.477", "Si 1.907 1.992 37.816", "Si -0.096 5.983 31.051", "Si 1.796 2.142 32.518", "Si 1.760 4.134 33.832", "Si 3.842 0.264 35.115", "Si 3.742 2.231 36.429", "Si 6.651 0.381 38.256", "Si -0.081 2.139 31.071", "Si 1.817 6.008 32.424", "Si 1.824 7.877 33.867", "Si 3.712 4.197 35.164", "Si 4.140 6.107 36.550", "Si 5.093 3.253 38.131", "Ti 1.462 7.226 38.887", "Ti 6.596 0.347 42.922", "Si 1.196 7.288 43.562", "Si 7.376 6.502 40.815", "Si 0.455 1.113 40.898", "Ti 4.189 0.924 38.902", "Ti 1.980 1.899 42.944", "Si 4.290 1.134 43.568", "Si 2.752 0.361 40.951", "Si 3.523 2.663 40.845", "Ti 2.812 4.425 38.901", "Ti 0.424 4.980 42.917", "Si 2.734 4.211 43.565", "Si 1.229 3.448 40.897", "Si 1.986 5.756 40.950", "Ti 7.376 2.631 38.975", "Ti 5.045 3.437 42.934", "Si 7.357 2.669 43.544", "Si 5.816 1.863 40.899", "Si 6.577 4.193 40.890", "Ti 5.604 5.769 38.829", "Ti 3.518 6.520 42.975", "Si 5.823 5.749 43.566", "Si 4.277 4.960 40.950", "Si 5.059 7.262 40.940", "Si 0.385 4.959 38.261", "Ti 2.734 0.369 45.804", "Si 0.425 1.137 45.159", "Ti 5.815 1.908 45.803", "Si 3.507 2.676 45.167", "Ti 4.274 4.988 45.804", "Si 1.963 5.755 45.171", "Ti 1.193 3.448 45.801", "Si 6.587 4.210 45.161", "Ti 7.353 6.528 45.806", "Si 5.049 7.294 45.173", "Ti 0.411 1.155 49.815", "Si 2.717 0.389 50.505", "Si 1.187 7.306 47.814", "Si 1.958 1.916 47.818", "Ti 4.250 1.166 52.649", "Si 1.942 1.933 52.149", "Si 2.711 0.397 54.654", "Si 3.480 2.706 54.655", "Ti 3.491 2.695 49.815", "Si 5.798 1.929 50.506", "Si 4.268 1.147 47.815", "Si 5.037 3.456 47.819", "Ti 7.330 2.706 52.649", "Si 5.022 3.473 52.150", "Si 5.790 1.936 54.654", "Si 6.560 4.246 54.655", "Ti 1.952 5.774 49.815", "Si 4.258 5.008 50.505", "Si 2.727 4.226 47.814", "Si 3.497 6.537 47.819", "Ti 5.790 5.786 52.649", "Si 3.483 6.552 52.148", "Si 4.250 5.016 54.654", "Si 5.020 7.326 54.655", "Ti 6.571 4.235 49.816", "Si 1.178 3.469 50.506", "Si 7.346 2.687 47.813", "Si 0.417 4.995 47.820", "Ti 2.710 4.246 52.649", "Si 0.403 5.013 52.151", "Si 1.171 3.476 54.654", "Si 1.941 5.786 54.655", "Ti 5.030 7.314 49.817", "Si 7.338 6.548 50.506", "Si 5.808 5.766 47.814", "Si 6.578 0.376 47.821", "Ti 1.171 7.326 52.649", "Si 6.562 0.393 52.149", "Si 7.330 6.556 54.654", "Si 0.401 1.166 54.655"]}, "notes_on_the_results": {"warnings": ["At the interface r²SCAN puts C 0.57 eV lower as an interstitial, so the main values aren't those of its lowest site.", "In r²SCAN the fit leaves C49-TiSi₂ under a mean pressure of 8.3 GPa, which can move a misfitting dopant's energy there by tenths of an eV from a relaxed film's.", "In r²SCAN the segregation energy from Si changes by +0.22 eV at the lower density, so the main value isn't a lone dopant's."]}, "run_times": ["r²SCAN relaxation in our DFT code, 31 runs (176 to 352 atoms): 179 to 748 s each on 16 vCPUs (AMD EPYC).", "search of the dopant's sites with the learned potential PET-MAD (176 atoms): 712 s on 16 vCPUs (AMD EPYC).", "r²SCAN single point in our DFT code, 27 runs (2 to 352 atoms): 3 to 666 s each on 16 vCPUs (AMD EPYC, Intel Xeon).", "HSE06 single point in our DFT code, 6 runs (176 to 177 atoms): 406 to 773 s each on 60 vCPUs (AMD EPYC, Intel Xeon).", "HSE06 single point in our DFT code, 6 runs (176 to 177 atoms): 314 to 460 s each on 32 vCPUs (AMD EPYC).", "HSE06 single point in our DFT code (2 atoms): 7 s on 16 vCPUs (AMD EPYC).", "r²SCAN single point in our DFT code, 3 runs (352 atoms): 337 to 393 s each on 32 vCPUs (AMD EPYC).", "r²SCAN band edges of a bulk crystal in our DFT code, 2 runs (2 atoms): 5 s each on 16 vCPUs (AMD EPYC).", "HSE06 band edges of a bulk crystal in our DFT code (2 atoms): 7 s on 16 vCPUs (AMD EPYC)."]}